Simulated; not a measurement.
{"formula": "(NH4)2Mn3(P2O7)2·2H2O", "space_group": "P2_1/c", "property": "band gap and magnetic moments under pressure", "method": {"name": "r²SCAN+U+rVV10 (U = 1.7 eV on Mn), from cells of slightly less and more volume with the shape and atoms relaxed, at 0 K", "program": "dft", "known_error": "In our tests of r²SCAN on nine mostly stiff crystals without moments, the gap's dE/d ln V was on average 1.0 eV from the measured one and its dE/dP 7 meV per GPa, though a soft crystal's error per GPa can be many times that, and those tests say nothing of a magnet's slopes."}, "notes": ["Its molecules, chains or layers are only weakly bound to one another, so the modulus, and any slope per GPa, is rough.", "The remaining notes are on the crystal's structure and ground state.", "In our tests on oxides of divalent Mn or Ni, the gap in r²SCAN with a U was mostly too narrow, by up to 1.8 eV.", "r²SCAN+U+rVV10 can choose the wrong magnetic order, or give one to a crystal that really has none."], "caution": "Some of these results are doubtful; see the notes after them.", "values": {"gap_slope_with_pressure_meV_per_GPa": 14.8, "gap_slope_with_log_volume_eV": -0.83, "least_direct_gap_slope_with_log_volume_eV": -0.83, "log_moment_slope_with_log_volume": 0.02, "hydrostatic_bulk_modulus_GPa": 56.0}, "structure": {"cell": {"a": 9.343, "b": 8.236, "c": 9.431, "beta": 99.05}, "sites": [["N", "4e", 0.4306, 0.2369, 0.0225], ["H", "4e", 0.2231, 0.033, 0.7436], ["H", "4e", 0.352, 0.1917, 0.5547], ["H", "4e", 0.3805, -0.0079, 0.714], ["H", "4e", 0.4334, 0.1253, 0.0745], ["H", "4e", 0.4111, 0.2192, 0.9144], ["H", "4e", 0.4678, 0.7094, 0.9473], ["Mn", "2a", 0, 0, 0], ["Mn", "4e", 0.1379, 0.6394, 0.0023], ["P", "4e", 0.0993, 0.2001, 0.2887], ["P", "4e", 0.3016, 0.5568, 0.7331], ["O", "4e", 0.0054, 0.2048, 0.1413], ["O", "4e", 0.0432, 0.0787, 0.3886], ["O", "4e", 0.133, 0.1356, 0.8576], ["O", "4e", 0.186, 0.6243, 0.615], ["O", "4e", 0.255, 0.1311, 0.2584], ["O", "4e", 0.2785, 0.5034, 0.1679], ["O", "4e", 0.3041, 0.642, 0.8764], ["O", "4e", 0.4498, 0.5419, 0.6898]], "relaxed_in": "r²SCAN+U+rVV10 (U = 1.7 eV on Mn)", "starting_structure": "a measured one from the Crystallography Open Database"}, "ground_state": {"method": "r²SCAN+U+rVV10", "program": "dft", "energy_above_hull_meV_per_atom": 0, "band_gap_eV": 3.93, "magnetic_order": "ferrimagnetic", "kind_of_order_is_decided_in_this_method": false}, "notes_on_the_results": {"notes": ["With 2% less and more volume (steps of 0.02 in ln V), and the shape and atoms relaxed, in the same magnetic order, the pressure changes by +1.19 and −1.05 GPa, which is a bulk modulus of 56.0 GPa. Each 1% of volume changes a by 0.31%, b by 0.44% and c by 0.28%, and the angles too.", "The r²SCAN+U+rVV10 gap changes by +16 meV when squeezed and by −17 meV when stretched, so dE/d ln V is −0.83 eV and dE/dP is 14.8 meV per GPa.", "The gap stays direct, so the least direct gap has nearly the same slope.", "The integral of the spin density's size, which is 0.40 μB per atom, changes by −0.05% when squeezed and by +0.05% when stretched, so d ln m/d ln V is 0.02. The net moment doesn't change.", "A slope of under 1 eV in the volume is within the method's error, so even its sign is unsure.", "The remaining notes are on the crystal's structure and ground state.", "The magnetic order is undecided, since the lowest states are too close to rank with confidence."]}, "run_times": {"this_property": ["r²SCAN+U+rVV10 relaxation in a fixed cell, 7 runs (74 atoms, 54 k-points, spin-polarised): from 78 s (6 steps) to 4.5 min (8 steps) on 16 vCPUs, summing to 22 min.", "r²SCAN+U+rVV10 single point with band energies, 3 runs (74 atoms, 54 k-points, spin-polarised): from 60 s (bands at 35 k-points) to 2.8 min (bands at 42 k-points) on 16 vCPUs, summing to 6.5 min.", "Together these used 7.6 vCPU-hours."]}}